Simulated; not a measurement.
{"material": "amorphous SiO₂/largely crystalline HfO₂ with an oxide layer of 50% Lu and 50% Tl", "family": "dipole layers between amorphous silica and largely crystalline hafnia", "design": {"dopant": "Tl", "codopant": "Lu", "share": 50}, "added_cations_1e14_per_cm2": {"Lu": 3.63, "Tl": 3.63}, "method": "Learned potentials made this structure. NEP89 quenched the two films, and PET-MAD relaxed them, and then, with every mass set to 25 u, melted the middle of the stack at 5000 K, held it at 3200 K for 4.5 ps, cooled it to 1400 K in 9 ps and then to 100 K, and relaxed it. r²SCAN at 500 eV (PAW, Γ point, dipole correction) then relaxed it for up to 12 steps, towards 0.12 eV/Å. Atoms tagged 0 stayed where the potentials put them, and those tagged 2 moved as one body. The undoped stacks' and crystalline oxides' values were calculated beforehand in the DFT code, with the same PAW files. A threshold shift is the vacuum step of a blank, which is the same stack with a layer of HfO₂, less this stack's.", "check_against_measurements": "This method missed its check: for six elements, differences between mean shifts were 0.32 V off, where 0.25 was allowed and predicting no change gives 0.44. That supports a large change's direction, and not its size. The other quantities are unchecked. No measured shift was compared for Lu. No measured shift was compared for Tl.", "limits": "There is no silicon channel, gate metal or fixed charge, and the layer was put at the interface by hand. The potentials have no explicit long-range electrostatics. PET-MAD's energies favour large dipoles more than r²SCAN's do, so it probably exaggerates differences between layers. The slab's free faces can set its gap. The melt's height is fixed by an assumed volume for each oxide, which the added thickness mostly repeats.", "note": "This is one small glass. Its step scatters from glass to glass by 0.6 to 1.2 V, depending on the layer, so only the mean of many is a prediction. A state's shares are as the DFT code divides it among the atoms, and another division would give other shares.", "zero_of_the_shifts": "The blank only adds HfO₂ to HfO₂, which should shift nothing, yet its vacuum step lies 0.26 ± 0.05 V from that of the stack with no layer, for an unknown cause. So the zero of these shifts is unsure by about that much, and those from the blank were mostly more negative than the measured ones.", "threshold_shift_of_all_cells_V": {"mean": -0.734, "standard_error": 0.084, "cells": 125, "mean_from_the_stack_with_no_layer": -0.454}, "r2SCAN": {"vacuum_step_hafnia_less_silica_eV": -1.285, "slab_gap_eV": 3.252, "highest_filled_state_shares": {"O": 0.55, "Si": 0.03, "Hf": 0.0, "Tl": 0.41, "Lu": 0.0}, "lowest_empty_state_shares": {"O": 0.44, "Si": 0.01, "Hf": 0.52, "Tl": 0.01, "Lu": 0.01}, "threshold_shift_V": 0.279, "largest_force_left_eV_per_angstrom": 0.043, "dopants": {"Lu": {"effective_coordination_number": 5.14, "oxygen_bond_angstrom": 2.2, "share_of_its_oxygens_on_Si": 0.47, "share_of_its_oxygens_on_Hf": 0.76}, "Tl": {"effective_coordination_number": 4.01, "oxygen_bond_angstrom": 2.658, "share_of_its_oxygens_on_Si": 0.82, "share_of_its_oxygens_on_Hf": 0.35}}, "Si_O_Si_bridges": 37, "oxygens_on_one_Si": 22, "O_O_bonds": 0}, "structure_from_the_learned_potentials": {"cell_angstrom": [10.5, 10.5, 29.0], "elements": "O Si O Si O O O O O O Si O Si O O O O Si O Si O O O Si O O Si O O O O Si Si Si O O Si O Si O O O O O O O Si Si Si O Si O Si Si O Si O O O O Si O Si Si O O O O O O Si O O Hf O O Hf Hf Hf Hf O Hf O O Hf O Hf Hf Hf Hf O Hf O O O Hf O O Hf Hf O O O O O O O O O O O Hf Hf O O O O O Hf O Hf Hf O Hf Hf O O O Hf O O O O O O O Hf O O O O O O O Tl O O Tl Lu Tl O O O Lu O O Tl O Lu Lu", "tags": "0111001110100100101001000110011000001110001100011101000001111011111110112112122221121222211112211221122221221212112122212112111222211211111212111111111111111111", "positions_angstrom": [[3.092, 1.121, 7.553], [8.229, 8.337, 10.584], [5.398, 5.903, 9.662], [5.396, 1.71, 11.149], [2.183, 6.984, 5.762], [3.866, 6.94, 7.802], [1.86, 2.242, 9.571], [9.702, 8.093, 9.864], [2.055, 1.453, 12.159], [9.058, 6.115, 8.471], [2.478, 2.55, 11.041], [5.565, 9.463, 7.394], [1.804, 0.98, 8.518], [10.2, 1.427, 13.317], [3.583, 2.873, 5.739], [0.832, 9.074, 6.4], [0.307, 5.769, 10.39], [8.568, 6.41, 6.961], [1.923, 10.132, 9.375], [7.041, 9.083, 7.956], [3.903, 4.361, 8.036], [4.784, 6.629, 19.086], [1.005, 6.893, 8.073], [4.42, 4.039, 6.522], [9.868, 6.897, 6.071], [6.257, 5.429, 14.879], [6.549, 5.615, 10.78], [9.535, 0.22, 5.392], [8.294, 2.97, 8.021], [8.823, 2.116, 10.579], [1.821, 3.938, 11.561], [8.001, 0.454, 5.925], [0.483, 0.132, 6.127], [3.167, 1.306, 5.948], [6.786, 10.088, 5.187], [8.024, 4.979, 6.338], [8.687, 3.174, 16.41], [3.805, 4.693, 14.039], [3.855, 6.591, 17.739], [7.524, 7.674, 7.202], [7.779, 2.079, 5.746], [0.487, 0.898, 7.574], [7.129, 8.938, 9.533], [1.762, 8.122, 15.265], [7.997, 10.326, 7.454], [5.934, 3.531, 6.728], [3.774, 6.914, 6.158], [7.789, 2.888, 9.653], [1.703, 5.474, 11.148], [4.094, 2.71, 11.075], [7.532, 3.424, 6.67], [4.373, 7.05, 13.81], [3.947, 5.738, 8.909], [5.308, 9.598, 5.798], [4.627, 8.132, 5.446], [0.841, 7.464, 6.549], [4.285, 0.281, 5.38], [6.336, 2.127, 9.863], [4.96, 0.186, 11.131], [8.478, 9.402, 11.737], [1.261, 1.379, 13.59], [4.343, 5.45, 5.694], [10.33, 6.728, 9.209], [5.147, 5.604, 13.723], [7.475, 4.403, 10.265], [0.137, 10.158, 16.278], [1.72, 6.401, 12.466], [2.854, 5.843, 10.067], [7.451, 2.891, 15.412], [1.712, 0.873, 5.315], [1.508, 9.666, 15.57], [2.265, 6.702, 18.053], [3.731, 3.127, 21.806], [6.638, 6.61, 19.708], [1.844, 2.388, 14.718], [8.932, 8.373, 23.761], [2.8, 10.036, 19.623], [10.228, 3.122, 23.389], [2.317, 8.374, 22.288], [4.98, 3.122, 23.39], [6.452, 10.122, 21.999], [6.075, 1.437, 14.654], [4.09, 5.117, 17.051], [8.981, 6.622, 21.803], [9.416, 9.513, 19.624], [8.931, 1.375, 23.761], [10.228, 6.622, 23.389], [10.23, 10.121, 23.39], [7.565, 1.372, 22.285], [9.162, 6.39, 17.432], [2.169, 8.257, 20.215], [1.118, 6.451, 19.607], [2.338, 2.739, 17.615], [8.98, 10.121, 21.804], [3.682, 8.375, 23.764], [3.292, 3.183, 19.414], [7.685, 0.273, 14.327], [3.682, 4.879, 23.765], [2.316, 4.876, 22.289], [2.944, 3.674, 15.696], [4.357, 7.83, 16.799], [0.872, 4.873, 23.811], [3.682, 1.376, 23.763], [8.932, 4.874, 23.762], [1.203, 6.624, 22.0], [1.71, 5.22, 15.497], [8.982, 3.123, 21.803], [6.125, 8.372, 23.809], [9.829, 2.073, 16.4], [6.454, 3.122, 22.0], [6.266, 1.885, 12.599], [4.98, 10.122, 23.39], [2.466, 6.533, 14.281], [4.689, 10.468, 14.709], [6.124, 1.372, 23.812], [7.611, 8.334, 20.127], [1.203, 3.123, 22.002], [1.203, 10.124, 22.001], [7.566, 4.872, 22.285], [8.446, 10.327, 18.224], [2.315, 1.374, 22.289], [8.903, 3.323, 19.69], [10.091, 5.187, 19.017], [7.565, 8.373, 22.286], [4.528, 9.787, 16.561], [2.314, 4.841, 20.126], [6.338, 0.298, 16.66], [3.731, 10.124, 21.805], [4.979, 6.622, 23.389], [6.452, 6.622, 21.998], [3.732, 6.625, 21.805], [5.109, 2.93, 18.771], [7.776, 1.624, 20.181], [0.874, 8.373, 23.813], [7.267, 6.153, 17.876], [0.821, 10.291, 19.005], [0.77, 1.349, 17.592], [4.523, 10.288, 18.628], [7.83, 3.102, 17.872], [0.874, 1.372, 23.813], [4.838, 2.772, 15.743], [6.124, 4.871, 23.811], [10.057, 7.759, 18.884], [2.599, 1.453, 20.142], [1.002, 9.389, 11.47], [2.54, 10.312, 16.743], [5.844, 5.376, 12.247], [3.928, 8.969, 9.894], [8.513, 9.911, 16.09], [5.777, 9.01, 12.778], [7.547, 6.91, 11.03], [9.127, 4.734, 16.263], [7.484, 4.866, 20.208], [8.473, 0.963, 12.308], [8.829, 7.807, 16.117], [1.683, 10.394, 14.145], [8.532, 6.225, 13.951], [10.425, 2.305, 19.066], [6.062, 4.278, 16.698], [6.405, 1.192, 18.637]]}, "structure_after_r2SCAN": {"cell_angstrom": [10.5, 10.5, 29.0], "elements": "O Si O Si O O O O O O Si O Si O O O O Si O Si O O O Si O O Si O O O O Si Si Si O O Si O Si O O O O O O O Si Si Si O Si O Si Si O Si O O O O Si O Si Si O O O O O O Si O O Hf O O Hf Hf Hf Hf O Hf O O Hf O Hf Hf Hf Hf O Hf O O O Hf O O Hf Hf O O O O O O O O O O O Hf Hf O O O O O Hf O Hf Hf O Hf Hf O O O Hf O O O O O O O Hf O O O O O O O Tl O O Tl Lu Tl O O O Lu O O Tl O Lu Lu", "tags": "0111001110100100101001000110011000001110001100011101000001111011111110112112122221121222211112211221122221221212112122212112111222211211111212111111111111111111", "positions_angstrom": [[3.092, 1.121, 7.553], [8.287, 8.334, 10.538], [5.423, 5.938, 9.595], [5.456, 1.755, 11.018], [2.183, 6.984, 5.762], [3.866, 6.94, 7.802], [1.878, 2.206, 9.616], [9.76, 8.076, 9.839], [2.385, 1.53, 12.255], [9.058, 6.115, 8.471], [2.59, 2.572, 11.027], [5.565, 9.463, 7.394], [1.804, 0.98, 8.518], [10.507, 1.118, 13.223], [3.583, 2.873, 5.739], [0.832, 9.074, 6.4], [0.3, 5.682, 10.336], [8.568, 6.41, 6.961], [1.91, 10.119, 9.355], [7.041, 9.083, 7.956], [3.903, 4.361, 8.036], [5.089, 6.641, 18.794], [1.005, 6.893, 8.073], [4.42, 4.039, 6.522], [9.868, 6.897, 6.071], [6.341, 5.594, 14.728], [6.585, 5.64, 10.687], [9.535, 0.22, 5.392], [8.294, 2.97, 8.021], [8.931, 2.216, 10.541], [1.868, 3.926, 11.563], [8.001, 0.454, 5.925], [0.483, 0.132, 6.127], [3.167, 1.306, 5.948], [6.786, 10.088, 5.187], [8.024, 4.979, 6.338], [8.863, 3.29, 16.086], [3.908, 4.728, 13.883], [4.133, 6.674, 17.473], [7.524, 7.674, 7.202], [7.779, 2.079, 5.746], [0.487, 0.898, 7.574], [7.169, 8.958, 9.529], [1.825, 7.999, 15.252], [7.997, 10.326, 7.454], [5.934, 3.531, 6.728], [3.774, 6.914, 6.158], [7.844, 2.914, 9.619], [1.693, 5.444, 11.112], [4.19, 2.808, 10.913], [7.532, 3.424, 6.67], [4.376, 7.101, 13.626], [3.947, 5.738, 8.909], [5.308, 9.598, 5.798], [4.627, 8.132, 5.446], [0.841, 7.464, 6.549], [4.285, 0.281, 5.38], [6.428, 2.098, 9.751], [4.945, 0.256, 11.021], [8.587, 9.396, 11.682], [1.55, 1.214, 13.609], [4.343, 5.45, 5.694], [10.343, 6.695, 9.192], [5.218, 5.695, 13.586], [7.493, 4.42, 10.196], [0.44, 10.251, 16.057], [1.651, 6.406, 12.404], [2.869, 5.849, 10.077], [7.611, 3.093, 15.09], [1.712, 0.873, 5.315], [1.788, 9.564, 15.515], [2.559, 6.879, 17.772], [4.08, 3.295, 21.461], [6.952, 6.767, 19.377], [1.913, 2.169, 14.912], [9.28, 8.542, 23.416], [2.974, 10.204, 19.07], [10.577, 3.29, 23.044], [2.666, 8.543, 21.943], [5.329, 3.291, 23.045], [6.8, 10.291, 21.654], [6.242, 1.572, 14.441], [4.25, 5.181, 16.799], [9.329, 6.79, 21.458], [9.697, 9.679, 19.282], [9.28, 1.544, 23.416], [10.577, 6.79, 23.044], [10.578, 10.29, 23.045], [7.914, 1.541, 21.94], [9.488, 6.552, 17.069], [2.426, 8.483, 19.856], [1.396, 6.625, 19.314], [2.649, 2.814, 17.406], [9.329, 10.29, 21.458], [4.031, 8.544, 23.419], [3.614, 3.328, 19.165], [7.834, 0.402, 14.073], [4.03, 5.048, 23.42], [2.664, 5.044, 21.944], [3.142, 3.679, 15.547], [4.726, 7.872, 16.535], [1.221, 5.041, 23.466], [4.03, 1.544, 23.418], [9.28, 5.043, 23.416], [1.552, 6.793, 21.655], [1.798, 5.117, 15.341], [9.33, 3.291, 21.457], [6.474, 8.54, 23.464], [9.856, 2.046, 16.025], [6.802, 3.29, 21.655], [6.341, 1.968, 12.426], [5.328, 10.29, 23.045], [2.517, 6.483, 14.157], [4.846, 10.61, 14.557], [6.473, 1.541, 23.466], [7.923, 8.489, 19.796], [1.551, 3.291, 21.656], [1.552, 10.293, 21.656], [7.915, 5.041, 21.94], [8.67, 10.465, 17.921], [2.664, 1.542, 21.944], [9.182, 3.515, 19.341], [10.36, 5.388, 18.718], [7.914, 8.542, 21.941], [4.9, 9.834, 16.359], [2.603, 5.003, 19.793], [6.647, 0.427, 16.376], [4.08, 10.292, 21.46], [5.328, 6.79, 23.044], [6.8, 6.791, 21.653], [4.08, 6.794, 21.46], [5.414, 3.104, 18.472], [8.118, 1.781, 19.852], [1.222, 8.541, 23.468], [7.609, 6.333, 17.565], [0.996, 10.594, 18.648], [0.982, 1.575, 17.131], [4.872, 10.452, 18.336], [8.05, 3.242, 17.564], [1.222, 1.54, 23.468], [5.04, 2.867, 15.549], [6.473, 5.04, 23.466], [10.377, 7.948, 18.513], [2.939, 1.567, 19.82], [1.053, 9.311, 11.463], [2.845, 10.116, 16.728], [5.894, 5.394, 12.137], [3.93, 8.971, 9.85], [8.803, 10.105, 15.784], [5.81, 9.098, 12.652], [7.6, 6.914, 10.96], [9.407, 4.817, 15.977], [7.785, 5.031, 19.874], [8.704, 0.956, 12.192], [9.102, 7.976, 15.783], [2.123, 10.249, 14.085], [8.665, 6.201, 13.688], [10.676, 2.605, 18.556], [6.27, 4.389, 16.513], [6.704, 1.321, 18.347]]}, "run_times": ["melt and quench of 2 cells with the learned potential PET-MAD, 64 runs (160 atoms): 1,968 to 5,215 s each on 4 vCPUs (AMD EPYC, Intel Xeon).", "r²SCAN relaxation, 125 runs (160 atoms): 128 to 1,288 s each on 16 vCPUs (AMD EPYC, Intel Xeon).", "HSE06 single point, 4 runs (160 atoms): 514 to 918 s each on 16 vCPUs (AMD EPYC, Intel Xeon)."]}